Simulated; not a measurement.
{"formula": "CsGaAl2I8", "space_group": "R-3", "property": "relaxed structure and formation energy", "method": {"name": "r²SCAN+rVV10", "program": "our DFT code"}, "notes": ["A learned potential took the relaxation's first steps, and DFT finished it. No distortion of lower symmetry was looked for, except any that an order of spins or orbitals brings, so the crystal may be unstable against one.", "The values with spin–orbit coupling rest on a further run, with no atom moved. All the others leave it out. In our tests on six compounds, our DFT code and VASP differed by 0.01 eV per atom on average in the coupling's effect on the formation energy.", "The hull is built from a list of measured and predicted phases of these elements, in the same method. Most of those were relaxed by a learned potential and then loosely by DFT, which in a few left the potential's cell as it was.", "A label such as I1 counts that element's sites, in the structure's order.", "Our list of phases has no other structure of this formula, so none was compared.", "The gap of a halide in r²SCAN+rVV10 is typically 25 to 35% too narrow, by our tests."], "values": {"formation_energy_eV_per_atom": -0.894, "energy_above_hull_meV_per_atom": 5, "cohesive_energy_eV_per_atom": 2.8, "band_gap_eV": 3.37, "gap_is_direct": false, "least_direct_gap_eV": 3.51, "density_g_per_cm3": 4.23, "volume_Å3_per_atom": 41.63, "magnetic_order": "none", "formation_energy_with_spin_orbit_eV_per_atom": -0.877, "band_gap_with_spin_orbit_eV": 3.29, "least_direct_gap_with_spin_orbit_eV": 3.43, "dimensions_of_bonding": 3, "is_polar": false, "nearest_neighbours_Å": {"Al–I": 2.54, "Ga–I": 3.26, "Cs–I": 4.1}, "neighbours": {"Cs": "12 I (6 at 4.10 and 6 at 4.28 Å) [CsI₁₂ cuboctahedron]", "Ga": "6 I at 3.26 Å [GaI₆ octahedron]", "Al": "4 I (1 at 2.54 and 3 at 2.55 Å) [AlI₄ tetrahedron]", "I1": "1 Al at 2.54 Å and 3 Cs at 4.28 Å", "I2": "1 Al at 2.55 Å, 1 Ga at 3.26 Å (Al–I–Ga 121°) and 1 Cs at 4.10 Å"}, "lowest_mixture_of_other_formulas": [{"formula": "CsAlI4", "space_group": "P2_1/c", "share_of_atoms": 0.5, "formation_energy_eV_per_atom": -1.183, "structure_is_by_analogy": true}, {"formula": "AlI3", "space_group": "P2_1/c", "share_of_atoms": 0.333, "formation_energy_eV_per_atom": -0.735, "structure_is_from": "the Materials Project"}, {"formula": "GaI2", "space_group": "C2/m", "share_of_atoms": 0.125, "formation_energy_eV_per_atom": -0.499, "structure_is_by_analogy": true}, {"formula": "Ga", "share_of_atoms": 0.042}], "energy_above_that_mixture_meV_per_atom": 5}, "structure": {"cell": {"a": 7.405, "c": 31.558}, "sites": [["Cs", "3a", 0, 0, 0], ["Ga", "3b", 0, 0, 0.5], ["Al", "6c", 0, 0, 0.2532], ["I", "6c", 0, 0, 0.3337], ["I", "18f", -0.0057, 0.3549, 0.4397]], "relaxed_in": "r²SCAN+rVV10", "before_relaxation": {"source": "a calculated one from the Alexandria database", "space_group": "R-3", "cell": {"a": 7.641, "c": 33.277}, "sites": [["Cs", "3a", 0, 0, 0], ["Ga", "3b", 0, 0, 0.5], ["Al", "6c", 0, 0, 0.2517], ["I", "6c", 0, 0, 0.3285], ["I", "18f", 0.0045, 0.3578, 0.4398]]}}, "notes_on_the_results": {"notes": ["Through its 6 I, Ga shares corners with 6 Al. Through its 4 I, Al shares corners with 3 Ga. That count leaves out Cs.", "The formation energy is relative to bcc Cs, α-Ga, fcc Al and solid I₂.", "The GaI₂ in the mixture lies 15 meV per atom below a measured form, which is in space group R3c (COD 1537330).", "No moments survive from a start with parallel spins.", "The band gap is indirect, from a point near k = (0.18, 0.08, 0.13) to the zone-boundary point k = (0, 0, 1.5). The least direct gap lies at the zone-boundary point k = (0.5, 0, 0.5). Here k is in the reciprocal axes of the conventional cell."], "on_the_method": {"known_error": "On compounds with a large volume per atom in our tests, it missed measured formation enthalpies by 0.06 eV per atom and volumes by 1.7% on average. Its competing phases and elements may have used any of our builds. Put on one zero, their energies agreed within 0.13 meV per atom in nine of ten, but about one magnetic run in fifty ended in another state."}}, "run_times": {"relaxation_and_ground_state": ["The learned potential PET-MAD, first guess at the structure, which DFT may not use (12 atoms): 12 s on 4 vCPUs (AMD EPYC).", "Our DFT code, r²SCAN+rVV10 single point, 2 runs (12 atoms): 14 s (16 k-points) and 24 s (25 k-points, spin-polarised) on 4 vCPUs (Intel Xeon).", "Our DFT code, r²SCAN+rVV10 relaxation, 2 runs (12 atoms): 11 s (81 k-points, 2 steps) and 21 s (25 k-points, 7 steps) on 16 vCPUs (Intel Xeon).", "Our DFT code, r²SCAN+rVV10 single point with band energies, 3 runs (12 atoms, 25 k-points): from 5 s (bands at 48 k-points) to 11 s (bands at 34 k-points) on 16 vCPUs, summing to 23 s.", "Our DFT code, r²SCAN+rVV10+SOC single point with band energies (12 atoms, 16 k-points, bands at 10 k-points): 25 s on 16 vCPUs (Intel Xeon).", "Together these used 25 vCPU-minutes."]}}